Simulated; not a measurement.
{"series": "A free film of a compound in the phase monoclinic (P2₁/c) with (110) faces, 8 layers of cations thick, at its crystal's own lattice, with 1 × (HCl taken up) on each face of the cell", "what_changes": "the compound", "about": "These values are gathered from the members' own records, and the series may have further members that aren't given here. A pair of members is compared in the methods that have both. The methods disagree on it if two put it in opposite orders, each by more than any stated margin, and it's otherwise too close to tell if one is within that margin. Signs are counted likewise. A percentage is null where the mean size is within the margin. Agreement between methods doesn't show that they're right.", "quantities": [{"quantity": "the mean surface energy of its two faces, against free HCl at 0 K, in J/m²", "methods_and_checks": ["Single points, in VASP unless another code is named, on r²SCAN+rVV10 structures that the learned potential PET-MAD searched, at 0 K with static nuclei. One-shot HSE06 is HSE06's energy and levels on r²SCAN+rVV10's orbitals, without self-consistency. It hasn't been checked against measurements. A search with twice the effort, from another seed, found a lower form, by over 0.02 J/m², in 3 of 34 films with an ending or moved ions that keep their phase. The largest gain was 0.09 J/m², or 8% of their mean surface energy. The records give the forms so found, but a film with no such start may have missed as much."], "members": [{"member": "HfO2", "r²SCAN+rVV10": 0.805, "r²SCAN": 0.631, "PBEsol": 0.58, "LDA": 0.667, "one-shot HSE06": 0.531}, {"member": "ZrO2", "r²SCAN+rVV10": 0.708, "r²SCAN": 0.553, "PBEsol": 0.5, "LDA": 0.57, "one-shot HSE06": 0.471}, {"member": "Hf0.5Zr0.5O2", "r²SCAN+rVV10": 0.753, "r²SCAN": 0.589, "PBEsol": 0.538, "LDA": 0.616, "one-shot HSE06": 0.5}], "agreement": {"margin": 0.02, "all methods": {"on_each_member's_sign": {"agree": 3, "disagree": 0}, "on_each_pair's_order": {"agree": 3, "disagree": 0}}, "r²SCAN against r²SCAN+rVV10": {"on_each_member's_sign": {"agree": 3, "disagree": 0}, "on_each_pair's_order": {"agree": 3, "disagree": 0}, "mean_difference": -0.164, "mean_absolute_difference_as_percent_of_the_mean_size": 21.8, "mean_absolute_difference_in_changes_between_members_as_percent_of_their_mean_size": 19.6}, "PBEsol against r²SCAN+rVV10": {"on_each_member's_sign": {"agree": 3, "disagree": 0}, "on_each_pair's_order": {"agree": 3, "disagree": 0}, "mean_difference": -0.216, "mean_absolute_difference_as_percent_of_the_mean_size": 28.6, "mean_absolute_difference_in_changes_between_members_as_percent_of_their_mean_size": 17.5}, "LDA against r²SCAN+rVV10": {"on_each_member's_sign": {"agree": 3, "disagree": 0}, "on_each_pair's_order": {"agree": 3, "disagree": 0}, "mean_difference": -0.138, "mean_absolute_difference_as_percent_of_the_mean_size": 18.2, "mean_absolute_difference_in_changes_between_members_as_percent_of_their_mean_size": 1.0}, "one-shot HSE06 against r²SCAN+rVV10": {"on_each_member's_sign": {"agree": 3, "disagree": 0}, "on_each_pair's_order": {"agree": 3, "disagree": 0}, "mean_difference": -0.255, "mean_absolute_difference_as_percent_of_the_mean_size": 33.7, "mean_absolute_difference_in_changes_between_members_as_percent_of_their_mean_size": 38.1}}}, {"quantity": "the film's energy over the compound's usual crystal, against free HCl at 0 K, in meV per cation", "methods_and_checks": ["Single points, in VASP unless another code is named, on r²SCAN+rVV10 structures that the learned potential PET-MAD searched, at 0 K with static nuclei. One-shot HSE06 is HSE06's energy and levels on r²SCAN+rVV10's orbitals, without self-consistency. It hasn't been checked against measurements. A search with twice the effort, from another seed, found a lower form, by over 0.02 J/m², in 3 of 34 films with an ending or moved ions that keep their phase. The largest gain was 0.09 J/m², or 8% of their mean surface energy. The records give the forms so found, but a film with no such start may have missed as much."], "members": [{"member": "HfO2", "r²SCAN+rVV10": 237.9, "r²SCAN": 186.6, "PBEsol": 171.5, "LDA": 197.1, "one-shot HSE06": 157.0}, {"member": "ZrO2", "r²SCAN+rVV10": 212.8, "r²SCAN": 166.3, "PBEsol": 150.3, "LDA": 171.4, "one-shot HSE06": 141.7}, {"member": "Hf0.5Zr0.5O2", "r²SCAN+rVV10": 224.8, "r²SCAN": 175.8, "PBEsol": 160.4, "LDA": 183.9, "one-shot HSE06": 149.1}], "agreement": {"margin": 3.0, "all methods": {"on_each_member's_sign": {"agree": 3, "disagree": 0}, "on_each_pair's_order": {"agree": 3, "disagree": 0}}, "r²SCAN against r²SCAN+rVV10": {"on_each_member's_sign": {"agree": 3, "disagree": 0}, "on_each_pair's_order": {"agree": 3, "disagree": 0}, "mean_difference": -48.9, "mean_absolute_difference_as_percent_of_the_mean_size": 21.7, "mean_absolute_difference_in_changes_between_members_as_percent_of_their_mean_size": 19.1}, "PBEsol against r²SCAN+rVV10": {"on_each_member's_sign": {"agree": 3, "disagree": 0}, "on_each_pair's_order": {"agree": 3, "disagree": 0}, "mean_difference": -64.4, "mean_absolute_difference_as_percent_of_the_mean_size": 28.6, "mean_absolute_difference_in_changes_between_members_as_percent_of_their_mean_size": 15.5}, "LDA against r²SCAN+rVV10": {"on_each_member's_sign": {"agree": 3, "disagree": 0}, "on_each_pair's_order": {"agree": 3, "disagree": 0}, "mean_difference": -41.0, "mean_absolute_difference_as_percent_of_the_mean_size": 18.2, "mean_absolute_difference_in_changes_between_members_as_percent_of_their_mean_size": 2.4}, "one-shot HSE06 against r²SCAN+rVV10": {"on_each_member's_sign": {"agree": 3, "disagree": 0}, "on_each_pair's_order": {"agree": 3, "disagree": 0}, "mean_difference": -75.9, "mean_absolute_difference_as_percent_of_the_mean_size": 33.7, "mean_absolute_difference_in_changes_between_members_as_percent_of_their_mean_size": 39.0}}}, {"quantity": "the film's gap, in eV", "methods_and_checks": ["Single points, in VASP unless another code is named, on r²SCAN+rVV10 structures that the learned potential PET-MAD searched, at 0 K with static nuclei. One-shot HSE06 is HSE06's energy and levels on r²SCAN+rVV10's orbitals, without self-consistency. The crystals' ionisation energies in HSE06, one-shot or self-consistent, against 9 from photoemission on oxides and GaN: 7% off on average (our mark is 10%), and 3 are too large in size; the changes between them are 71% off (mark 50%), and 24 of 27 go the right way. This missed our marks. A search with twice the effort, from another seed, found a lower form, by over 0.02 J/m², in 3 of 34 films with an ending or moved ions that keep their phase. The largest gain was 0.09 J/m², or 8% of their mean surface energy. The records give the forms so found, but a film with no such start may have missed as much. With hydrogen on the faces, the levels depend on which of several nearly tied arrangements is lowest. In 33 of our first 94 watered films with several forms, those within 0.1 eV of each other differed by over 0.5 eV in the vacuum's step, and by up to 1.9 eV, or 30% of an ionisation energy. One-shot gaps are wider than self-consistent ones by 10% in TiO2, 32% in CeO2, and within 5% of them in our other compounds that had both."], "members": [{"member": "HfO2", "r²SCAN+rVV10": 4.56, "one-shot HSE06": 5.76}, {"member": "ZrO2", "r²SCAN+rVV10": 4.14, "one-shot HSE06": 5.3}, {"member": "Hf0.5Zr0.5O2", "r²SCAN+rVV10": 4.25, "one-shot HSE06": 5.42}], "agreement": {"margin": 0.05, "one-shot HSE06 against r²SCAN+rVV10": {"on_each_member's_sign": {"agree": 3, "disagree": 0}, "on_each_pair's_order": {"agree": 3, "disagree": 0}, "mean_difference": 1.18, "mean_absolute_difference_as_percent_of_the_mean_size": 27.3, "mean_absolute_difference_in_changes_between_members_as_percent_of_their_mean_size": 9.5}}}, {"quantity": "the crystal's ionisation energy through the film's faces, as their mean, in eV", "methods_and_checks": ["Single points, in VASP unless another code is named, on r²SCAN+rVV10 structures that the learned potential PET-MAD searched, at 0 K with static nuclei. One-shot HSE06 is HSE06's energy and levels on r²SCAN+rVV10's orbitals, without self-consistency. The crystals' ionisation energies in HSE06, one-shot or self-consistent, against 9 from photoemission on oxides and GaN: 7% off on average (our mark is 10%), and 3 are too large in size; the changes between them are 71% off (mark 50%), and 24 of 27 go the right way. This missed our marks. A search with twice the effort, from another seed, found a lower form, by over 0.02 J/m², in 3 of 34 films with an ending or moved ions that keep their phase. The largest gain was 0.09 J/m², or 8% of their mean surface energy. The records give the forms so found, but a film with no such start may have missed as much. With hydrogen on the faces, the levels depend on which of several nearly tied arrangements is lowest. In 33 of our first 94 watered films with several forms, those within 0.1 eV of each other differed by over 0.5 eV in the vacuum's step, and by up to 1.9 eV, or 30% of an ionisation energy. One-shot gaps are wider than self-consistent ones by 10% in TiO2, 32% in CeO2, and within 5% of them in our other compounds that had both."], "members": [{"member": "HfO2", "r²SCAN+rVV10": 8.19, "one-shot HSE06": 8.92}, {"member": "ZrO2", "r²SCAN+rVV10": 8.14, "one-shot HSE06": 8.87}, {"member": "Hf0.5Zr0.5O2", "r²SCAN+rVV10": 8.15, "one-shot HSE06": 8.88}], "agreement": {"margin": 0.05, "one-shot HSE06 against r²SCAN+rVV10": {"on_each_member's_sign": {"agree": 3, "disagree": 0}, "on_each_pair's_order": {"agree": 0, "disagree": 0, "too_close_to_tell": 3}, "mean_difference": 0.73, "mean_absolute_difference_as_percent_of_the_mean_size": 8.9, "mean_absolute_difference_in_changes_between_members_as_percent_of_their_mean_size": null}}}, {"quantity": "the energy of the change from the bare film, against free HCl at 0 K, in eV for each (HCl taken up)", "methods_and_checks": ["Single points, in VASP unless another code is named, on r²SCAN+rVV10 structures that the learned potential PET-MAD searched, at 0 K with static nuclei. One-shot HSE06 is HSE06's energy and levels on r²SCAN+rVV10's orbitals, without self-consistency. It hasn't been checked against measurements. A search with twice the effort, from another seed, found a lower form, by over 0.02 J/m², in 3 of 34 films with an ending or moved ions that keep their phase. The largest gain was 0.09 J/m², or 8% of their mean surface energy. The records give the forms so found, but a film with no such start may have missed as much."], "members": [{"member": "HfO2", "r²SCAN+rVV10": -2.589, "r²SCAN": -2.438, "PBEsol": -2.245, "LDA": -2.487, "one-shot HSE06": -2.327}, {"member": "ZrO2", "r²SCAN+rVV10": -2.414, "r²SCAN": -2.258, "PBEsol": -2.1, "LDA": -2.389, "one-shot HSE06": -2.168}, {"member": "Hf0.5Zr0.5O2", "r²SCAN+rVV10": -2.506, "r²SCAN": -2.353, "PBEsol": -2.176, "LDA": -2.439, "one-shot HSE06": -2.249}], "agreement": {"margin": 0.03, "all methods": {"on_each_member's_sign": {"agree": 3, "disagree": 0}, "on_each_pair's_order": {"agree": 3, "disagree": 0}}, "r²SCAN against r²SCAN+rVV10": {"on_each_member's_sign": {"agree": 3, "disagree": 0}, "on_each_pair's_order": {"agree": 3, "disagree": 0}, "mean_difference": 0.153, "mean_absolute_difference_as_percent_of_the_mean_size": 6.1, "mean_absolute_difference_in_changes_between_members_as_percent_of_their_mean_size": 2.9}, "PBEsol against r²SCAN+rVV10": {"on_each_member's_sign": {"agree": 3, "disagree": 0}, "on_each_pair's_order": {"agree": 3, "disagree": 0}, "mean_difference": 0.329, "mean_absolute_difference_as_percent_of_the_mean_size": 13.2, "mean_absolute_difference_in_changes_between_members_as_percent_of_their_mean_size": 17.1}, "LDA against r²SCAN+rVV10": {"on_each_member's_sign": {"agree": 3, "disagree": 0}, "on_each_pair's_order": {"agree": 3, "disagree": 0}, "mean_difference": 0.0647, "mean_absolute_difference_as_percent_of_the_mean_size": 2.6, "mean_absolute_difference_in_changes_between_members_as_percent_of_their_mean_size": 44.0}, "one-shot HSE06 against r²SCAN+rVV10": {"on_each_member's_sign": {"agree": 3, "disagree": 0}, "on_each_pair's_order": {"agree": 3, "disagree": 0}, "mean_difference": 0.255, "mean_absolute_difference_as_percent_of_the_mean_size": 10.2, "mean_absolute_difference_in_changes_between_members_as_percent_of_their_mean_size": 9.1}}}, {"quantity": "the mean surface stress, in N/m", "methods_and_checks": ["Single points, in VASP unless another code is named, on r²SCAN+rVV10 structures that the learned potential PET-MAD searched, at 0 K with static nuclei. One-shot HSE06 is HSE06's energy and levels on r²SCAN+rVV10's orbitals, without self-consistency. It hasn't been checked against measurements. A search with twice the effort, from another seed, found a lower form, by over 0.02 J/m², in 3 of 34 films with an ending or moved ions that keep their phase. The largest gain was 0.09 J/m², or 8% of their mean surface energy. The records give the forms so found, but a film with no such start may have missed as much."], "members": [{"member": "HfO2", "r²SCAN+rVV10": -0.1}, {"member": "ZrO2", "r²SCAN+rVV10": -0.49}, {"member": "Hf0.5Zr0.5O2", "r²SCAN+rVV10": -0.26}]}]}